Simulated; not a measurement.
{"material": "Fd-3m MgCu₂(110) on P2₁/m NbSe₃(001)", "family": "joints between two conductors", "design": {"substrate": "NbSe3", "film": "MgCu2", "fit": 1}, "method": "One abrupt interface between two stoichiometric slabs in vacuum, at 0 K, with the film strained to the substrate. Indices are on the axes of each space group's standard setting. Each crystal was relaxed beforehand in r²SCAN+rVV10 in VASP. The learned potential PET-MAD ranked its faces and endings, and with D3 chose the arrangement, and but for magnetic metals and some other magnets set the film's thinning and inner displacements and each slab's far face, which DFT holds as they are. r²SCAN+rVV10 in our DFT code (PAW, 480 eV, dipole correction) relaxed up to 6 Å on each side of the interface, and the same atoms of each slab alone, for up to three pairs of endings. The values are those of the pair with the highest work of separation less the cost of its two cuts, which is the potential's less what the bare slabs gain in DFT.", "check_against_measurements": {"summary": "The works were compared with published values for 30 pairs. The 6 pairs of solid elements, whose values rest on estimated surface energies, were 0.27 J/m² off (root mean square), but the 24 of a metal on a carbide, nitride or boride, mostly measured as liquid drops and then raised by 28% (the median by which the solid metals' calculated surface energies exceed their liquids' measured surface tensions), were 1.3 J/m² too high on average, and their differences hardly beat predicting none (1.15 against 1.26 J/m²). The work functions of 41 faces, nearly all of elements, were 0.31 eV off, and 0.11 eV too low on average. Works between other compounds, and the distance, are unchecked. About a fifth of the library was added after this comparison: most of its magnets, ordered alloys and semimetals, every crystal of over 24 atoms, and those with Pr, Nd or a noble gas.", "properties": {"work of separation": {"bar": "missed, with an error in a change of 1.18 J/m², against a bar of 0.45 and 1.44 for predicting no change", "least_change_taken_as_resolved": "1.45 J/m²"}, "contact potential": {"bar": "missed, with an error in a change of 0.41 eV, against a bar of 0.30 and 0.82 for predicting no change", "least_change_taken_as_resolved": "0.45 eV"}}}, "warnings": ["Nothing tests how far the two crystals would react in time, or whether this interface could be grown. Other faces, endings or oxygen contents can give very different values."], "substrate": {"formula": "NbSe3", "space_group": "P2_1/m", "lattice_lengths_A": [10.082, 3.496, 15.575], "face": "(001)", "cells_in_the_ending": 1, "outer_planes_before_relaxing": "Se, Se₂ at 0.5 Å, Nb at 1.0 Å, Nb at 2.3 Å", "on_the_relaxed_bare_face": "each element's outermost atom lies at a depth of 0.0 Å for Se and 1.4 Å for Nb", "bare_work_function_eV": 5.34}, "film": {"formula": "MgCu2", "space_group": "Fd-3m", "lattice_lengths_A": [6.94, 6.94, 6.94], "face": "(110)", "cells_in_the_ending": 1, "outer_planes_before_relaxing": "Cu₂, Mg₂Cu₂ at 1.2 Å, Cu₂ at 2.5 Å", "on_the_relaxed_bare_face": "each element's outermost atom lies at a depth of 0.0 Å for Cu and 1.0 Å for Mg", "note": "The lattice lengths are the unstrained crystal's, and the bare levels the strained film's.", "bare_work_function_eV": 4.12}, "fit": "2 cells of MgCu₂(110) on 2 of NbSe₃(001), with [001] along [010], in 70.5 Å² and 108 atoms; the film is strained by +2.7% and +0.8% in the plane and −0.9% along its normal", "values": {"work_of_separation_J_per_m2": 1.58, "shortest_distance_across_A": 2.32, "contact_potential_eV": -1.22}, "standard_errors": {"work_of_separation_J_per_m2": 0.01, "contact_potential_eV": 0.25}, "definitions": {"work_of_separation_J_per_m2": "The energy to part the interface into two relaxed slabs, with the film still strained.", "shortest_distance_across_A": "The shortest distance between an atom of the substrate and one of the film.", "contact_potential_eV": "The film's work function less the substrate's, on the bare faces that join.", "standard_errors": "Rough allowances for tied endings, a field in a slab, charge in r²SCAN's bands or a semimetal's gap on the k-mesh. They aren't statistical, and leave out the method's own error."}, "search": ["the learned potential PET-MAD, with D3's dispersion, relaxed 48 placings of 6 pairs of endings, and has a work of separation of 1.91 J/m² for this one", "NbSe₃ ends, before relaxing and in one cell of its face, in Se, Se₂ at 0.5 Å, Nb at 1.0 Å, Nb at 2.3 Å", "MgCu₂ ends, before relaxing and in one cell of its face, in Cu₂, Mg₂Cu₂ at 1.2 Å, Cu₂ at 2.5 Å"], "other_endings": ["in the same DFT with NbSe₃ ending in Se₃, Nb at 0.8 Å, Nb at 2.0 Å, Se₃ at 2.6 Å, which ranks 0.02 J/m² behind: contact potential −0.73 eV and work of separation 1.55 J/m², with a bare work function of 4.84 eV for NbSe₃ and Cu–Se nearest across (its joined cell's furthest atom, of Se, moved 0.86 Å; less sure, for a rearranged bare slab)", "in the same DFT with MgCu₂ ending in Cu, Mg₂Cu₂ at 1.2 Å, Cu₂ at 2.5 Å (the cut goes through a plane of Cu₂, and leaves it partly filled, with Cu), which ranks 0.19 J/m² behind: contact potential −1.27 eV and work of separation 1.39 J/m², with a bare work function of 4.07 eV for MgCu₂ and Cu–Se nearest across (its joined cell's furthest atom, of Se, moved 0.25 Å)", "another pair of endings ties with the first, in this ranking or in the potential's alone, so its values could have come first"], "bonding": "shortest distance across 2.32 Å (Cu–Se, the film's atom first); contacts within 1.17 times their covalent radii and 0.7 Å of both atoms' shortest: Cu–Se 18.4 per nm² at 2.32–2.94 Å, Mg–Se 2.8 per nm² at 2.69–2.80 Å, Cu–Nb 2.8 per nm² at 2.76–2.77 Å", "structure": {"cell_A": [[6.992, 0.0, 0.0], [0.0, 10.082, 0.0], [0.0, 0.0, 38.4]], "symbols": "Se Se Se Nb Nb Se Se Se Se Se Se Nb Nb Se Se Se Se Se Se Nb Nb Se Se Se Se Se Se Nb Nb Se Se Se Se Se Se Nb Nb Se Se Se Se Se Se Nb Nb Se Se Se Mg Mg Cu Cu Cu Cu Mg Mg Cu Cu Cu Cu Mg Mg Cu Cu Cu Cu Mg Mg Cu Cu Cu Cu Mg Mg Cu Cu Cu Cu Mg Mg Cu Cu Cu Cu Mg Mg Cu Cu Cu Cu Mg Mg Cu Cu Cu Cu Mg Mg Cu Cu Cu Cu Mg Mg Cu Cu Cu Cu", "substrate_atoms": 48, "positions_from_the_learned_potential_A": [[2.62, 0.15, 6.83], [0.88, 3.09, 7.1], [2.62, 6.8, 7.04], [0.88, 8.57, 7.85], [2.62, 2.07, 8.82], [0.87, 4.03, 9.23], [2.62, 7.43, 9.48], [0.88, 0.34, 9.73], [2.62, 2.26, 11.55], [2.62, 8.71, 11.96], [0.87, 5.86, 12.12], [0.87, 0.52, 12.58], [2.62, 6.75, 13.89], [2.62, 1.4, 14.34], [0.87, 4.78, 14.35], [0.87, 8.59, 14.64], [2.63, 6.74, 16.63], [2.62, 0.57, 16.68], [0.86, 3.75, 16.78], [1.02, 8.67, 17.39], [2.6, 4.61, 18.48], [2.64, 9.84, 19.19], [0.97, 6.56, 19.36], [0.79, 3.11, 19.78], [6.12, 0.15, 6.83], [4.37, 3.09, 7.1], [6.12, 6.8, 7.04], [4.37, 8.57, 7.85], [6.12, 2.07, 8.82], [4.37, 4.03, 9.23], [6.12, 7.43, 9.48], [4.37, 0.34, 9.73], [6.12, 2.26, 11.55], [6.12, 8.71, 11.96], [4.37, 5.86, 12.12], [4.37, 0.52, 12.58], [6.12, 6.75, 13.89], [6.12, 1.4, 14.34], [4.37, 4.78, 14.35], [4.37, 8.59, 14.64], [6.12, 6.85, 16.68], [6.12, 0.42, 16.79], [4.39, 3.82, 16.76], [4.22, 8.68, 17.38], [6.15, 4.74, 18.46], [6.1, 9.33, 19.18], [4.28, 6.5, 19.42], [4.48, 2.93, 19.59], [5.38, 3.44, 31.57], [3.44, 5.96, 31.57], [0.92, 7.22, 31.48], [0.92, 4.7, 31.48], [6.06, 5.96, 30.61], [2.77, 3.44, 30.61], [1.75, 5.96, 29.21], [0.08, 3.44, 29.21], [4.41, 4.7, 29.28], [4.41, 7.22, 29.28], [2.67, 3.44, 28.11], [6.16, 5.96, 28.11], [5.28, 3.44, 26.89], [3.55, 5.96, 26.89], [0.92, 7.22, 26.89], [0.92, 4.7, 26.89], [6.17, 5.96, 25.69], [2.68, 3.43, 25.73], [1.76, 5.95, 24.5], [0.06, 3.43, 24.52], [4.42, 4.7, 24.52], [4.43, 7.22, 24.51], [2.66, 3.45, 23.36], [6.11, 5.95, 23.27], [5.37, 3.47, 22.09], [3.52, 5.97, 22.1], [0.91, 7.2, 22.16], [0.88, 4.69, 22.11], [6.12, 6.05, 20.89], [2.78, 3.57, 21.05], [5.38, 8.48, 31.57], [3.44, 0.92, 31.57], [0.92, 2.18, 31.48], [0.92, 9.74, 31.48], [6.06, 0.92, 30.61], [2.77, 8.48, 30.61], [1.75, 0.92, 29.21], [0.08, 8.48, 29.21], [4.41, 9.74, 29.28], [4.41, 2.18, 29.28], [2.67, 8.48, 28.11], [6.16, 0.92, 28.11], [5.28, 8.48, 26.89], [3.55, 0.92, 26.89], [0.92, 2.18, 26.89], [0.92, 9.74, 26.89], [6.18, 0.91, 25.66], [2.66, 8.49, 25.68], [1.78, 0.92, 24.48], [0.06, 8.48, 24.49], [4.42, 9.74, 24.47], [4.42, 2.18, 24.49], [2.72, 8.45, 23.26], [6.1, 0.93, 23.2], [5.39, 8.53, 22.0], [3.47, 0.91, 21.98], [0.93, 2.17, 22.15], [0.94, 9.73, 22.16], [6.17, 0.96, 20.81], [2.71, 8.29, 20.91]], "relaxed_positions_A": [[2.62, 0.15, 6.83], [0.88, 3.09, 7.1], [2.62, 6.8, 7.04], [0.88, 8.57, 7.85], [2.62, 2.07, 8.82], [0.87, 4.03, 9.23], [2.62, 7.43, 9.48], [0.88, 0.34, 9.73], [2.62, 2.26, 11.55], [2.62, 8.71, 11.96], [0.87, 5.86, 12.12], [0.87, 0.52, 12.58], [2.62, 6.75, 13.89], [2.62, 1.4, 14.34], [0.87, 4.78, 14.35], [0.87, 8.59, 14.64], [2.62, 6.72, 16.63], [2.62, 0.6, 16.71], [0.86, 3.79, 16.8], [1.03, 8.65, 17.39], [2.63, 4.63, 18.5], [2.63, 9.79, 19.17], [0.97, 6.58, 19.39], [0.82, 3.08, 19.73], [6.12, 0.15, 6.83], [4.37, 3.09, 7.1], [6.12, 6.8, 7.04], [4.37, 8.57, 7.85], [6.12, 2.07, 8.82], [4.37, 4.03, 9.23], [6.12, 7.43, 9.48], [4.37, 0.34, 9.73], [6.12, 2.26, 11.55], [6.12, 8.71, 11.96], [4.37, 5.86, 12.12], [4.37, 0.52, 12.58], [6.12, 6.75, 13.89], [6.12, 1.4, 14.34], [4.37, 4.78, 14.35], [4.37, 8.59, 14.64], [6.12, 6.84, 16.67], [6.11, 0.44, 16.87], [4.39, 3.83, 16.77], [4.21, 8.66, 17.38], [6.13, 4.74, 18.5], [6.11, 9.38, 19.15], [4.28, 6.52, 19.44], [4.48, 2.89, 19.58], [5.39, 3.44, 31.64], [3.44, 5.96, 31.64], [0.92, 7.22, 31.55], [0.92, 4.7, 31.55], [6.06, 5.96, 30.68], [2.77, 3.44, 30.68], [1.76, 5.96, 29.28], [0.09, 3.44, 29.28], [4.42, 4.7, 29.35], [4.42, 7.22, 29.35], [2.67, 3.44, 28.18], [6.17, 5.96, 28.18], [5.28, 3.44, 26.96], [3.56, 5.96, 26.96], [0.92, 7.22, 26.96], [0.93, 4.7, 26.96], [6.18, 5.96, 25.75], [2.69, 3.44, 25.78], [1.78, 5.96, 24.52], [0.05, 3.43, 24.53], [4.42, 4.7, 24.54], [4.43, 7.21, 24.54], [2.66, 3.45, 23.39], [6.13, 5.94, 23.32], [5.39, 3.5, 22.05], [3.51, 5.97, 22.08], [0.91, 7.22, 22.19], [0.9, 4.69, 22.15], [6.13, 6.03, 20.93], [2.78, 3.58, 21.05], [5.39, 8.48, 31.64], [3.44, 0.92, 31.64], [0.92, 2.18, 31.55], [0.92, 9.74, 31.55], [6.06, 0.92, 30.68], [2.77, 8.48, 30.68], [1.76, 0.92, 29.28], [0.09, 8.48, 29.28], [4.42, 9.74, 29.35], [4.42, 2.18, 29.35], [2.67, 8.48, 28.18], [6.17, 0.92, 28.18], [5.28, 8.48, 26.96], [3.56, 0.92, 26.96], [0.92, 2.18, 26.96], [0.93, 9.74, 26.96], [6.18, 0.92, 25.72], [2.68, 8.49, 25.74], [1.79, 0.93, 24.52], [0.06, 8.48, 24.54], [4.42, 9.75, 24.51], [4.43, 2.2, 24.53], [2.71, 8.46, 23.33], [6.12, 0.94, 23.26], [5.36, 8.51, 22.11], [3.5, 0.94, 22.06], [0.93, 2.17, 22.16], [0.94, 9.74, 22.22], [6.18, 0.93, 20.86], [2.71, 8.34, 20.98]], "largest_force_eV_per_A": 0.059}, "run_times": ["structure search with the learned potential PET-MAD and D3 (108 atoms): 182 s on 16 vCPUs (Intel Xeon).", "r²SCAN+rVV10 relaxation of a slab in our DFT code, 7 runs (48 to 108 atoms): 60 to 867 s each on 16 vCPUs (Intel Xeon).", "r²SCAN+rVV10 single point of a slab in our DFT code, 7 runs (48 to 108 atoms): 61 to 546 s each on 16 vCPUs (Intel Xeon)."]}